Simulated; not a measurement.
{"material": "amorphous SiO₂/largely crystalline HfO₂ with an oxide layer of 50% Pm and 50% Sm, at 10.9×10¹⁴ cations/cm²", "family": "thinner and thicker dipole layers between amorphous silica and largely crystalline hafnia", "design": {"dopant": "Pm", "codopant": "Sm", "share": 50, "cations": 12}, "added_cations_1e14_per_cm2": {"Pm": 5.44, "Sm": 5.44}, "method": "Learned potentials made this structure. NEP89 quenched the two films, and PET-MAD relaxed them, and then, with every mass set to 25 u, melted the middle of the stack at 5000 K, held it at 3200 K for 4.5 ps, cooled it to 1400 K in 9 ps and then to 100 K, and relaxed it. r²SCAN in our DFT code at 500 eV (PAW, Γ point, dipole correction) then relaxed it for up to 12 steps, towards 0.12 eV/Å. Atoms tagged 0 stayed where the potentials put them, and those tagged 2 moved as one body. The undoped stacks' and crystalline oxides' values were calculated beforehand in our DFT code, with the same PAW files. A threshold shift is the vacuum step of a blank, which is the same stack with a layer of HfO₂, less this stack's. The learned potential is poor for open 4f shells, so it melted La in place of Pm, and only the DFT relaxation tells the two apart. There Pm is trivalent, with its 4f electrons held in the core, so their levels are left out of the gap. The learned potential is poor for open 4f shells, so it melted Y in place of Sm, and only the DFT relaxation tells the two apart. There Sm is trivalent, with its 4f electrons held in the core, so their levels are left out of the gap. The blank's layer has as many cations as this one. What HSE06 adds to the blank is taken from a blank with eight. No cell was tested for whether bonds still join the silica to the hafnia.", "check_against_measurements": "At this dose the method failed its check. With La, Al and Y, mean shifts from the blank were 0.37 V off, where predicting no shift gives 0.29, though the three came out in the measured order. From the stack with no layer, which wasn't the check's zero, they were 0.20 V off. The measured values were interpolated or scaled from other doses, and the other elements and quantities are unchecked at this one. No measured shift was compared for Pm. No measured shift was compared for Sm.", "limits": "There is no silicon channel, gate metal or fixed charge, and the layer was put at the interface by hand. The potentials have no explicit long-range electrostatics. PET-MAD's energies favour large dipoles more than r²SCAN's do, so it probably exaggerates differences between layers. The slab's free faces can set its gap. The melt's height is fixed by an assumed volume for each oxide, which the added thickness mostly repeats.", "note": "This is one small glass. Its step scatters from glass to glass by 0.6 to 1.2 V, depending on the layer, so only the mean of many is a prediction. A state's shares are as our DFT code divides it among the atoms, and another division would give other shares.", "caution": "Some of these results are doubtful; see the notes after them.", "zero_of_the_shifts": "The blank only adds HfO₂ to HfO₂, which should shift nothing, yet its vacuum step lies 0.41 ± 0.05 V from that of the stack with no layer, for an unknown cause. So the zero of these shifts is unsure by about that much, and those from the blank were mostly more negative than the measured ones.", "threshold_shift_of_all_cells_V": {"mean": -0.766, "standard_error": 0.071, "cells": 128, "mean_from_the_stack_with_no_layer": -0.356}, "r2SCAN": {"vacuum_step_hafnia_less_silica_eV": -0.978, "slab_gap_eV": 4.277, "highest_filled_state_shares": {"O": 0.95, "Si": 0.0, "Hf": 0.03, "Sm": 0.01, "Pm": 0.01}, "lowest_empty_state_shares": {"O": 0.42, "Si": 0.0, "Hf": 0.57, "Sm": 0.01, "Pm": 0.0}, "threshold_shift_V": -0.63, "largest_force_left_eV_per_angstrom": 0.422, "dopants": {"Pm": {"effective_coordination_number": 5.54, "oxygen_bond_angstrom": 2.379, "share_of_its_oxygens_on_Si": 0.53, "share_of_its_oxygens_on_Hf": 0.47}, "Sm": {"effective_coordination_number": 5.6, "oxygen_bond_angstrom": 2.364, "share_of_its_oxygens_on_Si": 0.45, "share_of_its_oxygens_on_Hf": 0.61}}, "Si_O_Si_bridges": 38, "oxygens_on_one_Si": 20, "O_O_bonds": 0}, "structure_from_the_learned_potentials": {"cell_angstrom": [10.5, 10.5, 31.0], "elements": "O Si O O O O Si O O O Si O O O Si O O Si O Si O Si O O O Si O Si Si O Si Si O O O O Si O O O O O Si O O O O O Si Si Si Si O O O O O O O O Si O O Si Si Si O O Si O Si O Hf O O O Hf Hf Hf O O O Hf Hf O O O Hf Hf O O Hf O O O O Hf O O Hf Hf Hf O O O O O O Hf O Hf O O O O O Hf O Hf Hf O Hf O Hf O O O O O O Hf O Hf O O O O O Hf Hf O O O O O O O O Sm O Pm Sm O O O Sm Sm O O O Sm O Pm O Sm Pm Pm O Pm Pm O O O O", "tags": "101011110110010110111010100010111101110000100001001010100100000101101100222222211122122112121111122112221122211121212121212121212211221212111211111111111111111111111111111111", "positions_angstrom": [[2.604, 0.015, 14.307], [9.276, 6.598, 8.875], [6.178, 9.849, 9.896], [2.996, 5.014, 5.158], [6.589, 1.777, 11.229], [7.272, 7.117, 12.041], [8.082, 5.814, 11.67], [1.83, 9.15, 11.712], [1.563, 6.036, 6.889], [8.999, 6.148, 10.381], [2.071, 7.64, 12.131], [9.256, 2.443, 7.442], [2.486, 1.594, 8.882], [0.834, 2.522, 14.129], [8.118, 1.306, 7.332], [8.534, 0.104, 10.805], [2.681, 6.436, 11.165], [5.619, 5.34, 8.429], [4.235, 2.103, 14.306], [4.651, 9.447, 10.275], [1.94, 3.126, 11.078], [3.418, 9.474, 7.412], [0.178, 0.264, 15.626], [8.483, 7.932, 8.357], [2.259, 1.808, 16.188], [4.455, 5.193, 5.861], [5.246, 6.572, 5.499], [1.819, 4.564, 6.225], [9.246, 3.628, 17.29], [4.248, 5.209, 7.519], [2.868, 6.953, 14.801], [1.346, 2.497, 9.714], [0.771, 7.108, 12.916], [0.316, 1.338, 10.29], [0.328, 7.123, 8.821], [9.009, 2.44, 11.938], [9.703, 1.018, 11.462], [10.447, 2.684, 16.716], [0.644, 3.569, 8.73], [4.739, 2.2, 7.575], [10.146, 8.079, 6.447], [4.772, 8.794, 6.836], [7.43, 2.953, 12.035], [6.522, 4.073, 7.91], [7.016, 1.912, 6.298], [3.622, 9.763, 9.015], [6.17, 6.789, 7.957], [4.358, 10.289, 11.599], [5.922, 2.996, 6.819], [5.887, 7.631, 6.583], [7.124, 0.62, 10.187], [8.675, 8.676, 6.931], [4.743, 7.867, 10.792], [8.685, 10.321, 6.98], [10.428, 0.276, 12.673], [0.257, 4.085, 6.122], [2.465, 3.141, 6.747], [10.482, 5.165, 15.26], [2.119, 8.528, 7.265], [7.323, 1.287, 8.746], [10.026, 3.853, 7.576], [3.101, 0.407, 6.679], [5.366, 3.873, 5.559], [4.332, 6.28, 11.067], [0.922, 7.451, 7.328], [3.402, 1.072, 15.246], [6.927, 3.045, 13.571], [9.201, 5.213, 7.976], [0.686, 1.786, 15.545], [5.037, 5.37, 9.932], [3.167, 1.871, 7.427], [7.318, 8.254, 6.093], [9.612, 2.399, 24.312], [8.257, 9.403, 25.773], [3.006, 5.899, 25.783], [8.256, 5.899, 25.774], [9.625, 5.898, 24.306], [6.955, 4.146, 25.412], [9.624, 9.4, 24.304], [7.659, 1.059, 20.649], [6.458, 9.374, 14.536], [9.583, 0.092, 19.259], [1.71, 7.649, 25.413], [6.962, 7.65, 25.404], [9.53, 6.002, 22.132], [8.198, 0.663, 23.822], [5.807, 2.401, 25.841], [2.995, 0.602, 21.319], [0.444, 6.418, 16.839], [2.948, 4.142, 23.832], [2.891, 1.006, 19.03], [1.702, 0.651, 25.42], [5.968, 1.726, 18.171], [6.916, 8.854, 21.474], [4.62, 7.387, 20.044], [9.013, 5.344, 12.958], [3.35, 7.647, 21.616], [0.554, 2.399, 25.842], [5.477, 4.147, 24.028], [4.548, 0.116, 18.328], [7.804, 0.777, 18.462], [4.372, 5.9, 24.31], [0.229, 4.147, 24.029], [5.817, 5.904, 25.832], [8.375, 7.192, 19.947], [1.966, 6.305, 21.154], [2.961, 7.651, 23.828], [5.476, 0.653, 24.028], [4.36, 2.401, 24.319], [9.396, 2.491, 22.139], [6.166, 0.309, 21.848], [7.308, 4.403, 11.312], [5.818, 9.398, 25.834], [8.081, 4.112, 16.227], [5.487, 7.651, 24.016], [2.288, 9.144, 20.74], [6.955, 0.652, 25.411], [9.078, 7.28, 15.984], [4.372, 9.401, 24.312], [8.54, 5.615, 14.913], [2.998, 2.402, 25.801], [8.626, 7.769, 21.8], [8.199, 4.14, 23.824], [3.098, 4.362, 21.393], [0.565, 5.903, 25.837], [4.34, 9.565, 22.281], [3.006, 9.402, 25.784], [1.081, 0.975, 20.951], [0.228, 0.654, 24.029], [2.947, 0.663, 23.833], [6.494, 7.839, 19.611], [6.718, 6.468, 14.797], [1.704, 4.146, 25.419], [8.249, 2.401, 25.792], [7.852, 0.064, 16.604], [0.239, 7.65, 24.019], [4.268, 5.856, 22.243], [8.212, 7.652, 23.819], [9.703, 0.703, 21.207], [7.605, 3.407, 21.921], [6.124, 2.275, 22.353], [0.564, 9.397, 25.835], [4.522, 0.468, 16.258], [3.494, 2.444, 21.95], [8.4, 2.742, 18.346], [4.846, 5.816, 12.515], [1.597, 7.664, 15.581], [4.175, 4.274, 19.689], [0.126, 5.725, 20.117], [2.682, 5.39, 14.392], [2.51, 0.9, 12.095], [0.712, 9.311, 14.09], [4.912, 0.445, 20.365], [2.14, 5.592, 17.496], [0.412, 7.453, 18.58], [6.145, 3.894, 18.576], [7.16, 8.308, 16.321], [9.695, 9.4, 22.128], [4.245, 7.047, 15.631], [4.691, 4.377, 16.97], [5.685, 7.825, 13.227], [3.184, 7.826, 13.419], [4.947, 4.561, 14.692], [6.475, 9.528, 18.552], [4.003, 6.704, 17.842], [2.52, 3.393, 18.175], [0.884, 4.587, 13.039], [6.274, 6.85, 17.881], [1.258, 9.615, 18.721], [6.576, 1.05, 14.961], [3.52, 8.933, 17.991], [7.218, 4.463, 20.395], [9.938, 4.906, 18.022], [1.483, 3.973, 20.174]]}, "structure_after_r2SCAN": {"cell_angstrom": [10.5, 10.5, 31.0], "elements": "O Si O O O O Si O O O Si O O O Si O O Si O Si O Si O O O Si O Si Si O Si Si O O O O Si O O O O O Si O O O O O Si Si Si Si O O O O O O O O Si O O Si Si Si O O Si O Si O Hf O O O Hf Hf Hf O O O Hf Hf O O O Hf Hf O O Hf O O O O Hf O O Hf Hf Hf O O O O O O Hf O Hf O O O O O Hf O Hf Hf O Hf O Hf O O O O O O Hf O Hf O O O O O Hf Hf O O O O O O O O Sm O Pm Sm O O O Sm Sm O O O Sm O Pm O Sm Pm Pm O Pm Pm O O O O", "tags": "101011110110010110111010100010111101110000100001001010100100000101101100222222211122122112121111122112221122211121212121212121212211221212111211111111111111111111111111111111", "positions_angstrom": [[2.603, 0.074, 13.918], [9.276, 6.598, 8.875], [6.155, 9.815, 9.837], [2.996, 5.014, 5.158], [6.555, 1.711, 11.226], [7.174, 7.026, 11.969], [8.01, 5.741, 11.611], [1.669, 8.93, 11.324], [1.563, 6.036, 6.889], [8.95, 6.11, 10.347], [1.879, 7.425, 11.791], [9.256, 2.443, 7.442], [2.486, 1.594, 8.882], [0.606, 2.333, 14.047], [8.118, 1.306, 7.332], [8.486, 0.02, 10.771], [2.634, 6.301, 10.848], [5.619, 5.34, 8.429], [4.354, 2.14, 14.151], [4.665, 9.323, 10.22], [1.825, 2.935, 11.12], [3.418, 9.474, 7.412], [0.442, 0.033, 15.662], [8.483, 7.932, 8.357], [2.334, 1.808, 15.916], [4.455, 5.193, 5.861], [5.246, 6.572, 5.499], [1.819, 4.564, 6.225], [9.264, 3.383, 17.219], [4.248, 5.209, 7.519], [2.785, 6.717, 14.438], [1.29, 2.45, 9.684], [0.64, 6.828, 12.6], [0.224, 1.257, 10.094], [0.328, 7.123, 8.821], [9.007, 2.378, 11.833], [9.68, 0.953, 11.34], [10.496, 2.463, 16.686], [0.644, 3.569, 8.73], [4.739, 2.2, 7.575], [10.146, 8.079, 6.447], [4.772, 8.794, 6.836], [7.424, 2.885, 12.005], [6.522, 4.073, 7.91], [7.016, 1.912, 6.298], [3.622, 9.763, 9.015], [6.17, 6.789, 7.957], [4.339, 10.007, 11.626], [5.922, 2.996, 6.819], [5.887, 7.631, 6.583], [7.091, 0.58, 10.165], [8.675, 8.676, 6.931], [4.743, 7.724, 10.564], [8.685, 10.321, 6.98], [10.51, 0.2, 12.469], [0.257, 4.085, 6.122], [2.465, 3.141, 6.747], [10.402, 4.868, 15.079], [2.119, 8.528, 7.265], [7.323, 1.287, 8.746], [10.026, 3.853, 7.576], [3.101, 0.407, 6.679], [5.366, 3.873, 5.559], [4.271, 6.183, 10.935], [0.922, 7.451, 7.328], [3.425, 1.067, 14.912], [6.997, 3.008, 13.569], [9.201, 5.213, 7.976], [0.721, 1.622, 15.463], [5.046, 5.222, 9.905], [3.167, 1.871, 7.427], [7.318, 8.254, 6.093], [9.566, 2.321, 23.972], [8.212, 9.325, 25.432], [2.961, 5.82, 25.442], [8.211, 5.82, 25.434], [9.579, 5.82, 23.965], [6.91, 4.068, 25.071], [9.579, 9.322, 23.963], [7.75, 0.535, 20.284], [6.454, 9.418, 14.414], [9.824, 0.048, 18.919], [1.664, 7.57, 25.072], [6.916, 7.571, 25.063], [9.389, 5.854, 21.818], [8.153, 0.585, 23.482], [5.762, 2.323, 25.5], [3.074, 0.511, 20.953], [0.407, 6.198, 16.58], [2.903, 4.063, 23.491], [2.95, 0.886, 18.69], [1.657, 0.573, 25.079], [6.148, 1.475, 17.504], [6.827, 8.594, 21.176], [4.579, 7.296, 19.691], [8.959, 5.201, 12.849], [3.36, 7.569, 21.275], [0.509, 2.321, 25.501], [5.432, 4.068, 23.687], [4.602, -0.034, 17.972], [7.927, 0.534, 18.205], [4.327, 5.821, 23.969], [0.183, 4.068, 23.689], [5.771, 5.826, 25.492], [8.474, 7.202, 19.575], [2.014, 6.186, 20.876], [2.916, 7.573, 23.488], [5.431, 0.575, 23.687], [4.315, 2.322, 23.978], [9.34, 2.434, 21.726], [6.226, 0.194, 21.515], [7.252, 4.313, 11.247], [5.772, 9.319, 25.493], [8.033, 3.769, 16.179], [5.442, 7.572, 23.675], [2.307, 9.062, 20.37], [6.91, 0.574, 25.07], [9.101, 7.006, 15.716], [4.326, 9.322, 23.971], [8.443, 5.284, 14.79], [2.953, 2.324, 25.46], [8.602, 7.707, 21.456], [8.154, 4.062, 23.483], [3.175, 4.232, 21.068], [0.52, 5.824, 25.496], [4.34, 9.494, 21.928], [2.96, 9.324, 25.443], [1.183, 0.955, 20.748], [0.183, 0.575, 23.688], [2.902, 0.584, 23.492], [6.505, 7.586, 19.3], [6.692, 6.24, 14.636], [1.658, 4.068, 25.078], [8.203, 2.323, 25.451], [8.128, -0.104, 16.352], [0.194, 7.572, 23.679], [4.308, 5.772, 21.906], [8.166, 7.573, 23.478], [9.805, 0.627, 20.87], [7.665, 3.545, 21.562], [6.362, 2.185, 21.853], [0.519, 9.318, 25.494], [4.442, 0.289, 15.91], [3.669, 2.323, 21.7], [8.484, 2.543, 18.366], [4.721, 5.772, 12.403], [1.593, 7.395, 15.339], [4.23, 4.112, 19.365], [0.154, 5.598, 19.84], [2.598, 5.155, 14.072], [2.37, 0.569, 11.708], [0.721, 9.135, 13.929], [5.019, 0.369, 19.98], [2.056, 5.305, 17.258], [0.514, 7.366, 18.221], [6.242, 3.88, 18.162], [7.245, 8.175, 16.082], [9.688, 9.32, 21.796], [4.214, 6.868, 15.176], [4.6, 4.223, 16.625], [5.513, 7.911, 13.095], [2.937, 7.717, 13.125], [4.894, 4.467, 14.377], [6.502, 9.272, 18.196], [3.916, 6.543, 17.51], [2.647, 3.233, 17.905], [0.721, 4.33, 12.972], [6.27, 6.482, 17.649], [1.332, 9.491, 18.345], [6.54, 1.078, 15.119], [3.526, 8.839, 17.615], [7.158, 4.649, 20.073], [9.851, 4.771, 17.807], [1.583, 3.8, 19.89]]}, "notes_on_the_results": {"known_limit": "Where our DFT code holds a lanthanide's 4f shell in the core, it uses pslibrary's PAW files with an added f projector. That projector was set by agreement with VASP, so a repeat in VASP isn't wholly independent. "}, "run_times": ["melt and quench of 2 cells with the learned potential PET-MAD, 64 runs (174 atoms): 3,325 to 5,804 s each on 4 vCPUs (AMD EPYC, Intel Xeon).", "r²SCAN relaxation in our DFT code, 128 runs (174 atoms): 193 to 1,130 s each on 16 vCPUs (AMD EPYC, Intel Xeon).", "HSE06 single point in our DFT code, 4 runs (174 atoms): 570 to 1,102 s each on 16 vCPUs (AMD EPYC, Intel Xeon)."]}